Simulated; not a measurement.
{"formula": "ScTiCo", "space_group": "P-62m", "property": "Bader charges", "method": {"name": "r²SCAN, with Bader's analysis of the density", "program": "our DFT code", "known_error": "In our tests on over 100 crystals, our DFT code's and VASP's mean charges of an element differed by 0.01 e in the median, and by about 0.3 e at most, in perchlorates, where our DFT code's match a calculation with all the electrons."}, "notes": ["Sites are numbered by element in the order of the structure's list, and are given only where an element's atoms differ by 0.05 e or more.", "A Bader charge is not an oxidation state: in a salt it's usually smaller, and in an alloy it also counts how the atoms share the space.", "Our own script averages the atoms' charges, and gives any maximum of the density on a bond between two like atoms of a non-metal or metalloid to those atoms.", "Electrons between the atoms, as in an electride, count as an atom's unless the density has a maximum there.", "The remaining notes are on the crystal's structure and ground state.", "r²SCAN puts the magnetic metals Cr, Fe and Co too low in energy beside many of their compounds, so one that has been made can seem unstable, most of all where that element is among its competing phases."], "structure": {"cell": {"a": 6.253, "c": 4.353}, "sites": [["Sc", "3f", 0.4136, 0, 0], ["Ti", "3g", 0.7382, 0, 0.5], ["Co", "1a", 0, 0, 0], ["Co", "2d", "1/3", "2/3", 0.5]], "relaxed_in": "r²SCAN", "starting_structure": "a calculated one from the Alexandria database"}, "values": {"mean_charges_e": {"Sc": 1.43, "Ti": 0.89, "Co": -2.32}, "charges_of_unlike_sites_e": {"Co1": -2.55, "Co2": -2.21}, "mean_basin_volumes_Å3": {"Sc": 11.7, "Ti": 12.9, "Co": 24.6}}, "ground_state": {"method": "r²SCAN", "program": "our DFT code", "energy_above_hull_meV_per_atom": 107, "magnetic_order": "none"}, "notes_on_the_results": {"notes": ["The remaining notes are on the crystal's structure and ground state.", "Another structure of this formula, one from our own calculations in space group Pnma, lies 46 meV per atom below the crystal."]}, "run_times": {"this_property": ["Our DFT code, r²SCAN single point with Bader charges (9 atoms, 704 k-points): 40 s on 4 vCPUs (AMD EPYC)."]}}